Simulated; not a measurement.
{"formula": "Sr3Gd4O9", "space_group": "R3", "property": "infrared spectrum", "method": {"name": "r²SCAN, from the harmonic vibrations at Γ and the Born charges, with those charges from Berry phases, and with the electronic permittivity in HSE06", "program": "dft", "known_error": "In our tests of r²SCAN on 200 measured infrared and Raman lines of 41 crystals, half of the frequencies were within 1.6% and nine in ten within 7%, soft ones worst, but no intensity was compared with a measurement; none of those tests was on a magnet."}, "notes": ["In our tests HSE06's electronic permittivity was 5% below the measured one in MnO, and 7 to 25% below PBEsol+U's in four oxides.", "By symmetry, the optical modes are 15A + 15E, seen in both Raman and infrared spectra.", "Only a few kinds of bond are examined in naming a mode's motion, so it may also stretch others.", "The lines are at their harmonic, transverse frequencies. Stability away from Γ wasn't calculated. Intensities are areas, averaged over directions and for a mole of the formula as it's written. A relative one has the largest as 100. Brackets give the direction of the field that is absorbed. Only the main shares of the kinetic energy are given.", "The remaining notes are on the crystal's structure and ground state.", "The gap in r²SCAN is typically 20 to 30% too narrow, by our tests.", "r²SCAN can choose the wrong magnetic order, or give one to a crystal that really has none."], "caution": "The crystal's structure or ground state is in some doubt; see the notes after the results.", "values": {"infrared_active_lines": 30, "strongest_line_cm-1": 309, "its_intensity_km_per_mol": 3421, "total_intensity_km_per_mol": 12723, "highest_polar_longitudinal_frequency_cm-1": 640, "lines": [{"frequency_cm-1": 73, "symmetry": "A (∥ c)", "relative_intensity": 3, "raman_active": true, "kinetic_energy": "Sr 75%, Gd 20%"}, {"frequency_cm-1": 81, "symmetry": "E (⊥ c)", "relative_intensity": 2, "raman_active": true, "kinetic_energy": "Gd 43%, Sr 30%, O 27%"}, {"frequency_cm-1": 88, "symmetry": "E (⊥ c)", "relative_intensity": 1, "raman_active": true, "kinetic_energy": "Gd 48%, Sr 32%, O 20%"}, {"frequency_cm-1": 103, "symmetry": "A (∥ c)", "relative_intensity": 0, "raman_active": true, "kinetic_energy": "Sr 59%, Gd 39%"}, {"frequency_cm-1": 123, "symmetry": "E (⊥ c)", "relative_intensity": 2, "raman_active": true, "kinetic_energy": "Gd 49%, O 28%, Sr 23%"}, {"frequency_cm-1": 129, "symmetry": "A (∥ c)", "relative_intensity": 2, "raman_active": true, "kinetic_energy": "Gd 67%, Sr 29%"}, {"frequency_cm-1": 134, "symmetry": "A (∥ c)", "relative_intensity": 2, "raman_active": true, "kinetic_energy": "Sr 75%, Gd 21%"}, {"frequency_cm-1": 143, "symmetry": "E (⊥ c)", "relative_intensity": 19, "raman_active": true, "kinetic_energy": "Sr 56%, O 28%, Gd 16%"}, {"frequency_cm-1": 165, "symmetry": "E (⊥ c)", "relative_intensity": 4, "raman_active": true, "kinetic_energy": "Sr 45%, Gd 38%, O 16%"}, {"frequency_cm-1": 175, "symmetry": "E (⊥ c)", "relative_intensity": 7, "raman_active": true, "kinetic_energy": "Gd 49%, Sr 34%, O 17%"}, {"frequency_cm-1": 183, "symmetry": "A (∥ c)", "relative_intensity": 4, "raman_active": true, "kinetic_energy": "Gd 88%"}, {"frequency_cm-1": 193, "symmetry": "E (⊥ c)", "relative_intensity": 0, "raman_active": true, "kinetic_energy": "O 39%, Gd 35%, Sr 26%"}, {"frequency_cm-1": 194, "symmetry": "A (∥ c)", "relative_intensity": 9, "raman_active": true, "kinetic_energy": "Gd 62%, Sr 24%"}, {"frequency_cm-1": 200, "symmetry": "E (⊥ c)", "relative_intensity": 6, "raman_active": true, "kinetic_energy": "O 40%, Gd 38%, Sr 22%"}, {"frequency_cm-1": 215, "symmetry": "A (∥ c)", "relative_intensity": 70, "raman_active": true, "kinetic_energy": "O 71%, Gd 27%"}, {"frequency_cm-1": 233, "symmetry": "A (∥ c)", "relative_intensity": 0, "raman_active": true, "kinetic_energy": "O 96%"}, {"frequency_cm-1": 243, "symmetry": "E (⊥ c)", "relative_intensity": 16, "raman_active": true, "kinetic_energy": "O 89%"}, {"frequency_cm-1": 277, "symmetry": "A (∥ c)", "relative_intensity": 0, "raman_active": true, "kinetic_energy": "O 98%"}, {"frequency_cm-1": 309, "symmetry": "E (⊥ c)", "relative_intensity": 100, "raman_active": true, "kinetic_energy": "O 90%"}, {"frequency_cm-1": 310, "symmetry": "A (∥ c)", "relative_intensity": 0, "raman_active": true, "kinetic_energy": "O 97%"}, {"frequency_cm-1": 334, "symmetry": "E (⊥ c)", "relative_intensity": 5, "raman_active": true, "kinetic_energy": "O 99%"}, {"frequency_cm-1": 352, "symmetry": "E (⊥ c)", "relative_intensity": 7, "raman_active": true, "kinetic_energy": "O 98%"}, {"frequency_cm-1": 369, "symmetry": "A (∥ c)", "relative_intensity": 0, "raman_active": true, "kinetic_energy": "O 97%"}, {"frequency_cm-1": 397, "symmetry": "A (∥ c)", "relative_intensity": 10, "raman_active": true, "kinetic_energy": "O 95%", "motion": "stretches Gd–O"}, {"frequency_cm-1": 400, "symmetry": "E (⊥ c)", "relative_intensity": 53, "raman_active": true, "kinetic_energy": "O 97%", "motion": "stretches Gd–O"}, {"frequency_cm-1": 447, "symmetry": "E (⊥ c)", "relative_intensity": 21, "raman_active": true, "kinetic_energy": "O 98%", "motion": "stretches Gd–O"}, {"frequency_cm-1": 462, "symmetry": "E (⊥ c)", "relative_intensity": 0, "raman_active": true, "kinetic_energy": "O 99%", "motion": "stretches Gd–O"}, {"frequency_cm-1": 503, "symmetry": "A (∥ c)", "relative_intensity": 26, "raman_active": true, "kinetic_energy": "O 99%", "motion": "stretches Gd–O"}, {"frequency_cm-1": 585, "symmetry": "A (∥ c)", "relative_intensity": 0, "raman_active": true, "kinetic_energy": "O 97%", "motion": "stretches Gd–O"}, {"frequency_cm-1": 640, "symmetry": "A (∥ c)", "relative_intensity": 0, "raman_active": true, "kinetic_energy": "O 98%", "motion": "stretches Gd–O"}]}, "structure": {"cell": {"a": 6.008, "c": 25.688}, "sites": [["Sr", "3a", 0, 0, 0], ["Sr", "3a", 0, 0, 0.1771], ["Sr", "3a", 0, 0, 0.5693], ["Gd", "3a", 0, 0, 0.3076], ["Gd", "3a", 0, 0, 0.4333], ["Gd", "3a", 0, 0, 0.7433], ["Gd", "3a", 0, 0, 0.8717], ["O", "9b", 0.0201, 0.6239, 0.0361], ["O", "9b", 0.0665, 0.3369, 0.9226], ["O", "9b", 0.0713, 0.732, 0.4825]], "relaxed_in": "r²SCAN", "starting_structure": "a guess, made by putting other elements into a known structure and scaling its cell"}, "ground_state": {"method": "r²SCAN", "program": "dft", "energy_above_hull_meV_per_atom": 75, "magnetic_order": "ferrimagnetic", "kind_of_order_is_decided_in_this_method": false}, "notes_on_the_results": {"notes": ["The Born charges, as means over directions and each element's atoms, are 2.45 for Sr, 3.75 for Gd and −2.49 for O. A line's dipole needn't follow from the mean Born charges, since their principal values run from −3.61 to −1.67 for O.", "The remaining notes are on the crystal's structure and ground state.", "The magnetic order is undecided, since the lowest states are too close to rank with confidence. Its opposed Gd moments are equal, as in an antiferromagnet, and it counts as ferrimagnetic only because no symmetry relates their sites."]}, "run_times": {"this_property": ["r²SCAN finite-difference Γ-point phonons with their ground state (16 atoms, 32 k-points, spin-polarised): 15 min on 16 vCPUs (AMD EPYC).", "r²SCAN single point with Berry-phase polarisation (16 atoms, 4×4×4 k-mesh, spin-polarised): 96 s on 4 vCPUs (AMD EPYC).", "r²SCAN single point with Berry-phase polarisation, 32 runs (16 atoms, 4×4×4 k-mesh, spin-polarised): 54 s to 2.3 min each on 16 vCPUs, summing to 39 min.", "HSE06 single point (16 atoms, 16 k-points, spin-polarised): 37 s on 16 vCPUs (AMD EPYC).", "HSE06 DFPT permittivity and Born charges with their ground state (16 atoms, 16 k-points, spin-polarised): 7.3 min on 32 vCPUs (AMD EPYC).", "Together these used 18 vCPU-hours."]}}